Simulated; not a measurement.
{"material": "amorphous Zn₇₄Ga₂₆ oxide", "nominal_atomic_percent": {"Ga": 12.21, "O": 53.05, "Zn": 34.74}, "how_its_cells_were_made": "The learned potential PET-MAD-S 1.6 cooled 6 melts of about 98 atoms (starting temperature 2700 to 3100 K) at 60 to 69 K/ps, with its pressure corrected to DFT's, to 45% of their starting temperature, and then to 300 K in a few ps. VASP, in r²SCAN+rVV10 without spin, then relaxed each glass's atoms and volume at 0 K. Springs kept the hot anions from pairing. So fast a quench leaves more disorder than a real glass has, and the composition may really crystallise or unmix.", "cell": "Number 1 of 6. One cell's values scatter about the glass's.", "atoms_in_the_cell": {"Ga": 12, "O": 53, "Zn": 35}, "structure": {"method": "A learned potential's quench, last relaxed in r²SCAN+rVV10 by our DFT code.", "cubic_cell_side_angstrom": 10.607, "positions_angstrom": {"Ga": [[6.26, 9.36, 0.36], [4.4, 3.76, 6.29], [9.91, 3.39, 1.83], [10.15, 6.13, 10.55], [1.34, 5.88, 5.54], [6.07, 6.17, 4.48], [8.08, 1.2, 6.94], [4.56, 4.51, 9.28], [2.11, 5.29, 0.88], [8.43, 2.24, 4.2], [4.16, 8.91, 8.85], [4.25, 7.76, 6.24]], "O": [[5.15, 7.67, 7.89], [10.57, 3.35, 8.38], [3.4, 0.86, 1.48], [0.41, 9.29, 6.16], [8.54, 7.88, 6.81], [1.87, 0.62, 4.53], [10.18, 7.94, 9.11], [1.39, 9.49, 1.86], [7.72, 1.12, 2.94], [4.92, 0.24, 4.29], [8.87, 4.76, 6.34], [7.75, 6.45, 3.87], [2.06, 6.82, 1.93], [9.75, 9.22, 3.69], [8.48, 3.13, 0.6], [3.82, 8.73, 2.84], [6.71, 10.53, 7.2], [1.22, 1.24, 10.32], [4.86, 5.91, 3.04], [0.18, 1.89, 2.32], [6.84, 8.84, 2.08], [6.21, 4.96, 8.67], [0.82, 6.25, 7.27], [9.6, 1.6, 5.52], [1.86, 1.48, 7.25], [2.6, 3.86, 1.88], [8.89, 5.54, 9.35], [6.87, 5.89, 0.95], [4.51, 2.71, 9.79], [3.36, 4.36, 7.78], [7.56, 2.53, 8.18], [2.44, 8.8, 9.55], [1.14, 4.04, 5.45], [4.72, 8.36, 0.14], [3.66, 9.44, 6.74], [1.3, 5.84, 9.85], [4.84, 2.11, 7.06], [9.04, 10.38, 0.82], [0.12, 4.84, 1.2], [7.08, 2.3, 5.46], [8.76, 3.81, 3.27], [5.68, 3.03, 2.32], [9.59, 7.42, 1.18], [3.86, 5.51, 0.03], [5.64, 7.88, 5.07], [5.74, 4.95, 5.82], [3.03, 6.65, 5.36], [7.29, 8.39, 9.69], [9.38, 0.43, 8.09], [6.32, 0.59, 0.14], [3.86, 3.13, 4.65], [4.29, 0.13, 9.08], [0.1, 6.6, 4.36]], "Zn": [[1.46, 4.59, 8.28], [0.38, 7.92, 2.57], [7.07, 6.37, 9.61], [4.12, 4.1, 2.98], [9.4, 6.28, 7.57], [5.04, 6.57, 1.11], [4.92, 1.88, 0.92], [3.36, 1.89, 8.34], [7.91, 1.34, 0.93], [5.71, 1.93, 3.99], [2.09, 2.4, 5.14], [7.1, 4.12, 7.0], [9.13, 8.85, 10.36], [5.03, 0.31, 6.22], [0.03, 0.05, 4.67], [0.25, 0.23, 1.18], [9.84, 9.25, 7.69], [2.99, 10.46, 3.16], [2.85, 8.45, 1.04], [5.55, 9.18, 3.57], [10.23, 3.32, 6.45], [5.95, 1.41, 8.82], [7.9, 7.1, 2.09], [3.24, 7.03, 3.47], [2.02, 10.32, 6.4], [2.77, 0.12, 10.33], [6.94, 8.63, 7.61], [0.37, 1.42, 8.57], [1.41, 7.49, 8.68], [7.11, 4.15, 1.7], [9.18, 5.32, 4.48], [8.36, 9.94, 2.68], [1.95, 2.17, 1.44], [8.8, 3.56, 9.29], [9.62, 8.06, 5.23]]}}, "density": {"method": "The volume that VASP's r²SCAN+rVV10 gave after the learned potential's quench.", "known_error": "It was 4% from the measured density (root mean square) in 45 oxide glasses and dense films.", "g_per_cm3": 5.53}, "thermal_conductivity": {"method": "Calculated by the harmonic theory of Allen and Feldman, in r²SCAN+rVV10 without spin, by our plane-wave PAW DFT code. That relaxed the cell's atoms again at its volume, to 0.003 eV/Å, and found its force constants by perturbation theory, at 500 eV and Γ. They were interpolated to 4×4×4 wavevectors, with the long-ranged forces of the Born charges. A mode's diffusivity sums its couplings to the others by the heat flux, and we gave that sum's delta function a Gaussian's standard deviation of 0.95 meV, which is four spacings of the lower half of the modes. The modes have Bose–Einstein statistics, and the structure is frozen at every temperature. Anharmonicity, the long free paths of sound waves, any electrons' heat and a film's interfaces are left out.", "known_error": "It usually reads low, and it failed its check on films. For about 55 bulk oxide glasses at room temperature, it gave a median 0.8 of the measured value, and 0.65 to 1.1 for eight in ten. About a quarter of those were measured as diffusivities, which we multiplied by our own heat capacities. For 19 oxide and nitride films the median was 0.8 too, but that range was 0.5 to 1.6, and it predicted the changes between one laboratory's films no better than assuming none. In–Zn and In–Ga–Zn oxides read 0.45 to 0.75, and no oxide of Hf or Zr could be checked. Other temperatures are nearly unchecked, and the cold values can be much lower still, as Si₃N₄'s was at 100 K.", "at_300_k_w_per_m_k": 0.782, "along_x_y_and_z_at_300_k_w_per_m_k": [0.787, 0.819, 0.74], "by_temperature_w_per_m_k": {"100 K": 0.473, "150 K": 0.602, "200 K": 0.686, "250 K": 0.743, "300 K": 0.782, "400 K": 0.829, "500 K": 0.854, "600 K": 0.869}}, "dielectric_response": {"method": "Perturbation theory in r²SCAN+rVV10 by our DFT code, on a shifted 2×2×2 mesh, with the ions' part from the harmonic modes at Γ. One soft mode can dominate that part in a cell.", "known_error": "These weren't themselves checked against measurements. In 356 oxide cells both constants were a median 2% above those of a method in VASP, whose static constant erred by about 25% against measured oxides. That one was 1.6 to 1.8 times too high for five of nine films with much La or Zr, and only 0.4 to 0.6 of the four highest measured constants, those of Nb₂O₅, SrTa₂O₆, LaLuO₃ and a bismuth borate.", "electronic_dielectric_constant": 4.07, "static_dielectric_constant": 12.7, "mean_born_charges_e": {"Ga": 2.84, "O": -2.03, "Zn": 2.11}}, "run_times": ["r²SCAN+rVV10 relaxation, perturbation theory with a field and Allen–Feldman sums in our DFT code (100 atoms): 622 s on 16 vCPUs (AMD EPYC)."]}